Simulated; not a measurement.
{"formula": "Ba2Hf3O8", "space_group": "C2/m", "property": "refractive index and optical absorption", "method": {"name": "r²SCAN by independent particles, moved to HSE06's gap, without excitons, local fields, phonons or spin–orbit coupling", "program": "dft", "known_error": "In our tests on 54 crystals with direct gaps over 1.2 eV, it missed the refractive index measured below the gap by 3% on average, while Abbe numbers were about a quarter too high, and absorption near the edge was often only half the measured."}, "notes": ["The remaining notes are on the crystal's structure and ground state.", "The gap in r²SCAN is typically 20 to 30% too narrow, by our tests."], "structure": {"cell": {"a": 12.556, "b": 6.561, "c": 5.521, "beta": 110.33}, "sites": [["Ba", "4i", 0.2811, 0, 0.8343], ["Hf", "2a", 0, 0, 0], ["Hf", "4h", 0, 0.2616, 0.5], ["O", "4i", 0.0907, 0, 0.402], ["O", "4i", 0.3995, 0, 0.5268], ["O", "8j", 0.0947, 0.2153, 0.8855]], "relaxed_in": "r²SCAN", "starting_structure": "a calculated one from the Alexandria database"}, "values": {"refractive_index_at_long_wavelengths": 1.89, "electronic_permittivity": 3.56, "refractive_index_at_589_nm": 1.91, "refractive_index_at_589_nm_by_polarisation": {"along a": 1.88, "perpendicular to the ab plane": 1.93, "along b": 1.94}, "birefringence_at_long_wavelengths": 0.056, "birefringence_at_589_nm": 0.06, "abbe_number": 45, "onset_of_direct_absorption_at_1_per_μm_eV": 6.03, "onset_above_band_gap_eV": 0.33, "onset_of_direct_absorption_at_10_per_μm_eV": 6.51, "direct_absorption_at_589_nm_per_μm": 0, "efficiency_of_an_ideal_solar_cell_0.5_μm_thick_by_direct_absorption_percent": 0.0}, "ground_state": {"method": "r²SCAN", "program": "dft", "energy_above_hull_meV_per_atom": 104, "magnetic_order": "none"}, "notes_on_the_results": {"notes": ["Every transition is moved up by 1.04 eV, which makes the least direct gap 5.77 eV, as in HSE06. The band gap in HSE06 is 5.70 eV, and without phonons nothing is absorbed between the two.", "The transition across r²SCAN's least direct gap, at Γ, is weak: its Kane energy 2|p|²/m is 0.25 eV, as a mean over polarisations. The first transition at that point whose mean Kane energy is 1 eV or more lies 0.26 eV higher.", "The polarisations' onsets lie close together: their spread, from where one reaches 1 per μm to where all do, is 0.07 eV.", "Up to 13 eV, the mean ε₂, smoothed, has peaks of 4.6 at 8.9 eV and 4.4 at 10.6 eV.", "The onsets share the error of HSE06's gap. In our tests on crystals other than halides to which it gave 4 to 6 eV, HSE06 missed 14 measured band gaps by 0.4 eV on average, nearly always too narrow, and 28 edges of absorption by as much, either way."]}, "run_times": {"this_property": ["HSE06 single point with band energies (13 atoms, 30 k-points, bands at 5 k-points): 15 s on 16 vCPUs (AMD EPYC).", "r²SCAN single point with independent-particle optics, 2 runs (13 atoms, 80 k-points): 17 s (1 k-point for the optics, 52 empty bands) and 6.3 min (69 empty bands) on 4 vCPUs (AMD EPYC).", "Together these used 30 vCPU-minutes."]}}